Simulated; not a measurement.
{"formula": "PdCu3", "space_group": "P4/mmm", "property": "relaxed structure and formation energy", "method": {"name": "r²SCAN", "program": "dft", "known_error": "On alloys and other crystals with few anions or none in our tests, it missed measured formation enthalpies by 0.05 eV per atom and volumes by 1.5% on average. Its competing phases and elements may have used any of our builds. Put on one zero, their energies agreed within 0.13 meV per atom in nine of ten, but about one magnetic run in fifty ended in another state."}, "notes": ["A learned potential took the relaxation's first steps, and DFT finished it. No distortion of lower symmetry was looked for, except any that an order of spins or orbitals brings, so the crystal may be unstable against one.", "The hull is built from a list of measured and predicted phases of these elements, in the same method. Most of those were relaxed by a learned potential and then loosely by DFT, which in a few left the potential's cell as it was.", "In our tests the cohesive energies of 22 transition metals missed by 0.4 eV per atom on average, and a compound carries its elements' errors in proportion.", "The states at the Fermi level are averaged over about 0.1 eV.", "A label such as Pd1 counts that element's sites, in the structure's order.", "The formation energy is relative to fcc Pd (ferromagnetic in r²SCAN, unlike the real metal; the moments lower that metal by about 10 meV per Pd atom) and fcc Cu."], "values": {"formation_energy_eV_per_atom": -0.102, "energy_above_hull_meV_per_atom": 0, "cohesive_energy_eV_per_atom": 4.05, "band_gap_eV": 0.0, "states_at_fermi_level_per_eV_per_atom": 0.26, "unenhanced_sommerfeld_coefficient_mJ_per_K2_per_mol_of_atoms": 0.61, "density_g_per_cm3": 9.96, "volume_Å3_per_atom": 12.38, "magnetic_order": "none", "dimensions_of_bonding": 3, "is_polar": false, "nearest_neighbours_Å": {"Cu–Cu": 2.59, "Pd–Cu": 2.59}, "neighbours": {"Pd1, Pd2, Pd3 and Pd4": "12 Cu at 2.59 to 2.61 Å [cuboctahedron]", "Cu1, Cu2, Cu3, Cu4, Cu5, Cu6, Cu7 and Cu8": "8 Cu at 2.59 to 2.61 Å and 4 Pd at 2.59 to 2.61 Å [cuboctahedron]"}, "shortest_distances_of_other_pairs_Å": {"Pd–Pd": 3.65}, "lowest_mixture_of_other_formulas": [{"formula": "Pd3Cu7", "space_group": "C2/m", "share_of_atoms": 0.625, "formation_energy_eV_per_atom": -0.103, "structure_is_from": "OQMD"}, {"formula": "PdCu5", "space_group": "Cmmm", "share_of_atoms": 0.375, "formation_energy_eV_per_atom": -0.062, "structure_is_from": "Alexandria"}], "energy_above_that_mixture_meV_per_atom": -14}, "measured": ["Measured at an unlisted temperature, in space group P4mm: a = 3.710 Å and c = 25.655 Å (Okamura, Journal of the Physical Society of Japan, 1970; COD 9012614). The relaxed volume is 1.9% smaller. The relaxed crystal is more symmetric than the measured one: its atoms are displaced by up to 0.04 Å.", "Measured on Cu3Pd (disordered fcc (A1), Fm-3m): Sommerfeld coefficient 0.77 mJ/(K²·mol of atoms).", "Measured on Cu3Pd (Fm-3m): band gap 0 eV (a metal, no gap).", "Measured on Cu3Pd (P4mm): volume 12.61 Å³/atom (diffraction)."], "structure": {"cell": {"a": 3.687, "c": 25.492}, "sites": [["Pd", "1a", 0, 0, 0], ["Pd", "2g", 0, 0, 0.143], ["Pd", "2h", 0.5, 0.5, 0.2853], ["Pd", "2h", 0.5, 0.5, 0.4283], ["Cu", "1c", 0.5, 0.5, 0], ["Cu", "2e", 0, 0.5, 0.5], ["Cu", "2g", 0, 0, 0.2855], ["Cu", "2g", 0, 0, 0.4286], ["Cu", "2h", 0.5, 0.5, 0.1429], ["Cu", "4i", 0, 0.5, 0.0715], ["Cu", "4i", 0, 0.5, 0.2142], ["Cu", "4i", 0, 0.5, 0.3568]], "relaxed_in": "r²SCAN", "before_relaxation": {"source": "a measured one from the Crystallography Open Database", "space_group": "P4mm", "cell": {"a": 3.71, "c": 25.655}, "sites": [["Pd", "1a", 0, 0, 0], ["Pd", "1a", 0, 0, 0.1431], ["Pd", "1a", 0, 0, 0.2863], ["Pd", "1a", 0, 0, 0.4294], ["Pd", "1b", 0.5, 0.5, 0.5717], ["Pd", "1b", 0.5, 0.5, 0.7146], ["Pd", "1b", 0.5, 0.5, 0.8576], ["Cu", "1a", 0, 0, 0.5704], ["Cu", "1a", 0, 0, 0.7147], ["Cu", "1a", 0, 0, 0.8573], ["Cu", "1b", 0.5, 0.5, 0.001], ["Cu", "1b", 0.5, 0.5, 0.1436], ["Cu", "1b", 0.5, 0.5, 0.2857], ["Cu", "1b", 0.5, 0.5, 0.4287], ["Cu", "2c", 0.5, 0, 0.0719], ["Cu", "2c", 0.5, 0, 0.2147], ["Cu", "2c", 0.5, 0, 0.3576], ["Cu", "2c", 0.5, 0, 0.5004], ["Cu", "2c", 0.5, 0, 0.6433], ["Cu", "2c", 0.5, 0, 0.7862], ["Cu", "2c", 0.5, 0, 0.929]]}}, "notes_on_the_results": {"notes": ["The crystal's relaxation began in space group P4mm with 28 atoms in the primitive cell, and ended within 0.03 Å of the higher symmetry of space group P4/mmm.", "Another structure of this formula, a measured one (COD 5910109) in space group Pm-3m, lies 3 meV per atom above the crystal, which counts as a tie, and has nearly the same volume.", "The relaxed crystal is itself among the listed phases, one from the Materials Project, and the Materials Project or the COD lists a sample in its space group.", "No lower state came from starting with parallel spins."]}, "run_times": {"relaxation_and_ground_state": ["r²SCAN single point, 5 runs (28 atoms): from 33 s (36 k-points, spin-polarised) to 70 s (98 k-points, spin-polarised, light settings) on 4 vCPUs, summing to 4.7 min.", "r²SCAN relaxation (28 atoms, 98 k-points, 5 steps): 2.6 min on 4 vCPUs (Intel Xeon 6975P-C).", "r²SCAN relaxation (28 atoms, 256 k-points, 4 steps): 34 s on 16 vCPUs (AMD EPYC).", "r²SCAN single point with band energies (28 atoms, 128 k-points, bands at 96 k-points): 4 s on one H100 GPU.", "Together these used 38 vCPU-minutes and 4 s of an H100."]}}